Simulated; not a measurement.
{"formula": "Ti4Zn5Ga", "space_group": "C2/m", "property": "orbital make-up of the electronic states", "method": {"name": "r²SCAN, with Löwdin's projections of the states", "program": "our DFT code", "known_error": "In our tests on 61 crystals, our DFT code and VASP agreed within 0.05 eV on a centre and 1 point on a share nine times in ten, but another choice of orbitals often changes a share by 10 to 60% of itself, and typically moves a centre by 0.1 eV, or by 0.3 for an early metal's d and 0.7 for a metal's p."}, "notes": ["Our DFT code projects the states on free atoms' orbitals, made orthogonal by Löwdin's method, and our own script averages over energy, so counts and shares are approximate.", "A shell's centre is the mean energy of the middle 80% of its filled states, over all its element's atoms, and its marks are the means around their 10% and 90% points. Its count includes its share of the bonds, so a formally empty shell has one too.", "In our tests against measurement (in arXiv:1505.05245 and arXiv:2007.11150), r²SCAN put the d states of Zn and Cd 1.6 to 3.2 eV too high.", "Energies are from the Fermi level, and states are counted down to −17 eV. A shell may have gaps between its marks, so its centre is a mean and needn't be a level. Weight in a distant band can pull a mark far out, and the centre too.", "Densities of states are of both spins, and are converged to about 5%, except beside narrow peaks and in dips. Those at the Fermi level are averaged over about 0.1 eV, so beside a steep edge they take in its tail.", "The rest of the states lies in shells that aren't named, such as most elements' outer s, or in no orbital, as between the atoms. Most metals' empty p shells aren't projected on, so their neighbours' counts and shares take in part of that weight.", "The remaining notes are on the crystal's structure and ground state.", "r²SCAN can give a metal moments that are too large, or that the real one lacks, and can choose the wrong order."], "values": {"filled_shells": {"Ti 3d": {"electrons_per_atom": 3.2, "centre_eV": -1.49, "lower_mark_eV": -4.4, "upper_mark_eV": -0.3}, "Zn 3d": {"electrons_per_atom": 9.9, "centre_eV": -7.36, "lower_mark_eV": -7.8, "upper_mark_eV": -7.0}, "Ga 4s": {"electrons_per_atom": 1.4, "centre_eV": -6.81, "lower_mark_eV": -9.1, "upper_mark_eV": -3.2}, "Ga 4p": {"electrons_per_atom": 3.0, "centre_eV": -3.08, "lower_mark_eV": -6.9, "upper_mark_eV": -0.9}}, "states_at_the_fermi_level_per_eV_per_atom": 0.41, "mean_states_per_eV_per_atom_in_ranges_from_the_fermi_level": {"−1.5 to 0 eV": 0.7, "−0.3 to 0 eV": 0.55, "0 to 0.3 eV": 0.43, "0 to 1.5 eV": 0.62}, "shares_at_the_fermi_level_percent": {"Ti 3d": 75, "Ga 4p": 5, "Zn 3d": 1, "the rest": 19}, "states_at_the_fermi_level_per_eV_per_atom_of_its_element": {"Ti 3d": 0.78, "Zn 3d": 0.011, "Ga 4s": 0.009, "Ga 4p": 0.19}}, "structure": {"cell": {"a": 14.275, "b": 3.899, "c": 5.599, "beta": 102.92}, "sites": [["Ti", "4i", 0.203, 0, 0.6083], ["Ti", "4i", 0.4004, 0, 0.2083], ["Zn", "2a", 0, 0, 0], ["Zn", "4i", 0.1982, 0, 0.0988], ["Zn", "4i", 0.3999, 0, 0.7073], ["Ga", "2c", 0, 0, 0.5]], "relaxed_in": "r²SCAN", "starting_structure": "a calculated one from the Alexandria database"}, "ground_state": {"method": "r²SCAN", "program": "our DFT code", "energy_above_hull_meV_per_atom": 74, "magnetic_order": "antiferromagnetic"}, "notes_on_the_results": {"notes": ["Within 1.5 eV of the Fermi level the density of states, per eV and atom and averaged over about 0.1 eV, is highest (0.87) at the upper end of that range. Within 1.5 eV of the Fermi level it is lowest (0.39) at +0.10 eV."]}, "run_times": {"this_property": ["Our DFT code, r²SCAN single point with density of states (20 atoms, 400 k-points, 1,944-point k-mesh for the density of states, spin-polarised): 5.1 min on 16 vCPUs (Intel Xeon)."]}}